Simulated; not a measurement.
{"film": "densified amorphous SiO₂", "gas": "CO₂", "method": "Plane-wave PAW DFT in VASP 6.6.1, at Γ, in fixed periodic cells with one neutral molecule or atom of the gas. The learned potential PET-MAD-S 1.6, with D3, proposed the sites and paths, and chose the optimiser's steps. Any structure here was then relaxed on r²SCAN+rVV10's own forces, with a cutoff of 400 eV and VASP's standard PAW datasets for most non-metals. Those settings also gave the vibrations, and leave multiple bonds such as N₂'s about 1% too long. Energies are single points at those structures, with more accurate datasets and a cutoff of 600 eV, in r²SCAN+rVV10, rev-vdW-DF2, PBE0-D3(BJ) and r²SCAN. The last lacks long-range dispersion, and any of them may prefer another site or path than the first's. Spin is assumed to be absent. Energies have no zero-point or thermal term, unless they say so.", "cells": "The film is modelled by 5 periodic cells, with no surface, which were chosen from 12 for a low energy and a wide gap. Each was built from chosen groups, with no dangling bond, by Wooten, Winer and Weaire's bond switching on our own rough springs, at a chosen 2.7 g/cm³, so its chemistry is assumed, and a deposited film has more defects. The learned potential PET-MAD-S 1.6 then relaxed each, with or without a brief anneal, and kept whichever of 40 or more local disturbances lowered it, and r²SCAN+rVV10 relaxed it to zero stress. This case tried 5 of them, with their atoms relaxed again in VASP.", "check_against_measurements": "This case has no verdict of its own. r²SCAN+rVV10's medians, with zero-point energy, were compared with measurements by marks that were set beforehand. For He, Ne, H₂, O₂, Ar and N₂ in plain, melt-quenched amorphous SiO₂ they're 0.07 eV from silica glass's heats of solution on average, and five bind too strongly. That passes the mark of 0.1 eV, but is 64% of their mean size, so it shows little more than that they're small. SiO₂ of ordinary density that was built by bond switching does the same.", "known_errors": "These are in r²SCAN+rVV10, with percentages of the values' mean size. A case's cells scatter by 0.12 eV (33%) on average, as a standard deviation, so a median of five is itself rough. In cells of 22 films, nearly all of light elements, eight k-points, relaxing at the final settings, or single points in a second code (our DFT code) each moved the value by at most 0.006 eV (under 2%) on average, as did eight copies of the cell with one molecule, in the learned potential. A harder search from another seed found a site more than 0.05 eV lower in 1 of 30 cells, by 0.38 eV (57% of that one).", "film_alone": {"atoms_in_a_cell": {"Si": 40, "O": 80}, "density_g_per_cm3": 2.55, "median_gap_at_Γ_eV": {"r²SCAN+rVV10": 6.13, "rev-vdW-DF2": 5.42, "PBE0-D3(BJ)": 8.2, "r²SCAN": 6.24}}, "definitions": "A cell's energy of solution is that of moving one molecule or atom from the vacuum to the lowest site found in that cell, and is negative where it binds. The gas has to stay whole, with no new covalent bond, though it may bind to a metal's ion, and H₂O, NH₃, HF and H₂ to any cation. The potential relaxed it from dozens of starts in each cell, and r²SCAN+rVV10 from the lowest few of those. A real film also has rare sites that cells so small lack, which could hold the first of a gas more tightly. The gas's vibrations are harmonic, with the film held. One whose force constant is negative or under 0.05 eV/Å² is listed as soft, and is raised to that wherever it's used. The film's strain energy is that of its atoms as they stand, with the gas taken away, minus the relaxed film's. Two of the film's atoms count as bonded up to 0.33 Å beyond their covalent radii's sum, but not a metal to a metal, Si or Ge, nor two cations that only share an edge. A bond is listed as broken or made only if their distance also changes by more than 0.5 Å.", "cells_with_a_value": 5, "free_gas_in_r²SCAN+rVV10": {"bonds_Å": [1.168, 1.168], "wavenumbers_per_cm": [650, 650, 1350, 2420]}, "median_energy_of_solution_eV": {"r²SCAN+rVV10": -0.24, "rev-vdW-DF2": -0.04, "PBE0-D3(BJ)": -0.08, "r²SCAN": 0.17}, "methods_with_dispersion_agree": {"on_the_sign": true, "spread_eV": 0.2, "as_a_percent_of_r²SCAN+rVV10's": 83}, "r²SCAN+rVV10's_median_with_the_gas's_zero-point_energy_eV": -0.2, "by_cell": {"cell 1": {"energy_above_the_free_gas_eV": {"r²SCAN+rVV10": 0.2, "rev-vdW-DF2": 0.41, "PBE0-D3(BJ)": 0.42, "r²SCAN": 0.63}, "r²SCAN+rVV10": {"zero-point_energy_above_the_free_gas's_eV": 0.05, "gas's_wavenumbers_per_cm": [90, 150, 190, 240, 250, 610, 630, 1350, 2410], "gas's_bonds_Å": [1.164, 1.172], "nearest_contacts_Å": "C···O 2.47, C···O 2.57, O···O 2.64, C···O 2.76, O···O 2.78, O···O 2.80", "gas's_Bader_charge": -0.04, "from_its_centre_to_the_untouched_film's_nearest_atom_Å": 2.01, "film's_largest_move_Å": "O 0.45", "film's_strain_energy_eV": 0.26, "film's_bonds_changed": "none", "gas's_atoms_from_its_centre_Å": "C 0.00 0.01 0.00; O 0.94 -0.12 0.69; O -0.93 0.12 -0.69", "film's_atoms_within_4_Å_of_that_centre": "O -0.49 -2.39 0.32; O -0.72 1.88 1.61; O 0.30 2.43 -1.01; O 0.99 -1.82 -1.81; O -1.43 -0.84 2.38; O 2.49 1.15 -1.28; Si 0.76 -2.87 -0.60; Si -1.45 -2.28 1.62; Si 1.39 1.98 -2.10; O 1.95 2.47 1.00; Si 0.71 2.57 2.01; Si -2.17 2.38 1.06; O -3.19 1.16 0.77; O 0.58 1.19 -3.27; Si 3.10 1.82 0.08; O 2.09 -2.99 0.29; O -3.55 -0.79 -0.95; Si -0.89 3.42 -1.45; O -2.02 3.24 -0.32; O 3.83 0.63 0.87"}}, "cell 2": {"energy_above_the_free_gas_eV": {"r²SCAN+rVV10": -0.32, "rev-vdW-DF2": -0.15, "PBE0-D3(BJ)": -0.16, "r²SCAN": 0.06}, "r²SCAN+rVV10": {"zero-point_energy_above_the_free_gas's_eV": 0.04, "gas's_wavenumbers_per_cm": [100, 110, 160, 160, 170, 620, 620, 1370, 2440], "gas's_bonds_Å": [1.162, 1.168], "nearest_contacts_Å": "O···O 2.68, O···O 2.69, O···O 2.76, O···O 2.83, O···O 2.89, O···O 2.90", "gas's_Bader_charge": -0.02, "from_its_centre_to_the_untouched_film's_nearest_atom_Å": 3.02, "film's_largest_move_Å": "O 0.29", "film's_strain_energy_eV": 0.09, "film's_bonds_changed": "none", "gas's_atoms_from_its_centre_Å": "C 0.00 0.00 0.00; O 0.96 -0.55 0.36; O -0.96 0.55 -0.36", "film's_atoms_within_4_Å_of_that_centre": "O 0.57 2.87 0.40; O -0.25 -2.85 -1.16; O -0.43 -0.86 -3.04; O -1.41 2.07 1.98; O 2.47 -0.70 -2.16; O 1.42 1.68 -2.56; O -3.37 -0.49 0.20; O 0.49 -0.93 3.25; O -1.23 1.65 -2.81; O 2.65 0.51 2.26; O 3.03 2.01 0.16; Si -0.63 3.37 1.38; Si -0.43 -2.47 -2.73; Si -1.64 0.18 -3.34; O -2.87 -0.26 -2.42; Si 2.13 -0.78 3.07; Si 3.45 -1.42 -1.07; O 2.80 -2.69 -0.31; Si 3.69 0.86 1.05; O 0.95 -3.69 1.10; O 3.96 -0.38 0.06; Si 0.10 2.44 -3.14; Si -3.80 0.24 -1.20; Si 2.15 3.35 0.29"}}, "cell 3": {"energy_above_the_free_gas_eV": {"r²SCAN+rVV10": -0.11, "rev-vdW-DF2": 0.14, "PBE0-D3(BJ)": 0.05, "r²SCAN": 0.28}, "r²SCAN+rVV10": {"zero-point_energy_above_the_free_gas's_eV": 0.04, "gas's_wavenumbers_per_cm": [90, 100, 130, 180, 220, 620, 630, 1360, 2420], "gas's_bonds_Å": [1.168, 1.168], "nearest_contacts_Å": "C···O 2.58, C···O 2.72, O···O 2.74, O···O 2.76, C···O 2.78, O···O 2.90", "gas's_Bader_charge": -0.03, "from_its_centre_to_the_untouched_film's_nearest_atom_Å": 2.48, "film's_largest_move_Å": "O 0.15", "film's_strain_energy_eV": 0.09, "film's_bonds_changed": "none", "gas's_atoms_from_its_centre_Å": "C 0.00 0.01 0.00; O 1.16 -0.11 0.08; O -1.16 0.10 -0.08", "film's_atoms_within_4_Å_of_that_centre": "O -0.05 2.57 -0.24; O 0.23 1.13 -2.47; O -0.47 -1.02 2.54; O -0.26 -2.38 -1.75; O -0.27 -2.92 0.81; Si -0.43 2.45 -1.81; Si 0.43 -2.32 2.13; Si -1.10 -3.05 -0.56; O -2.50 -2.25 -0.51; O 2.02 -2.09 1.79; Si 1.55 0.50 -3.15; O 1.15 2.60 2.14; Si 0.44 3.50 0.99; O 1.47 -1.11 -3.19; O -2.02 2.31 -2.04; O -3.14 -0.51 1.95; O 2.84 0.89 -2.28; Si -2.06 -1.14 2.93; Si 0.81 -2.57 -2.94"}}, "cell 4": {"energy_above_the_free_gas_eV": {"r²SCAN+rVV10": -0.3, "rev-vdW-DF2": -0.11, "PBE0-D3(BJ)": -0.18, "r²SCAN": 0.07}, "r²SCAN+rVV10": {"zero-point_energy_above_the_free_gas's_eV": 0.03, "gas's_wavenumbers_per_cm": [70, 100, 110, 120, 200, 630, 640, 1350, 2410], "gas's_bonds_Å": [1.167, 1.17], "nearest_contacts_Å": "C···O 2.73, O···O 2.78, O···O 2.79, C···O 2.90, C···O 3.02, O···O 3.03", "gas's_Bader_charge": -0.03, "from_its_centre_to_the_untouched_film's_nearest_atom_Å": 2.66, "film's_largest_move_Å": "O 0.17", "film's_strain_energy_eV": 0.05, "film's_bonds_changed": "none", "gas's_atoms_from_its_centre_Å": "C 0.00 0.00 0.00; O 0.70 -0.92 0.19; O -0.70 0.92 -0.19", "film's_atoms_within_4_Å_of_that_centre": "O 1.64 2.06 0.74; O -2.59 -1.07 0.76; O 0.33 -0.29 -2.98; O -1.29 -1.99 -1.90; O -0.93 -1.93 2.61; Si 3.00 1.61 -0.02; Si -0.01 -1.90 -2.92; O -1.86 1.12 -2.72; O 3.56 0.09 0.27; Si -2.13 -2.38 1.61; Si -3.46 0.30 0.90; O 2.74 1.68 -1.64; O -3.46 1.07 -0.53; O -2.77 1.20 2.08; Si -0.50 1.00 -3.55; O -0.45 3.43 1.69; O -1.48 -3.52 0.67; O 1.05 -2.94 -2.30; Si 1.17 3.35 1.61"}}, "cell 5": {"energy_above_the_free_gas_eV": {"r²SCAN+rVV10": -0.24, "rev-vdW-DF2": -0.04, "PBE0-D3(BJ)": -0.08, "r²SCAN": 0.17}, "r²SCAN+rVV10": {"zero-point_energy_above_the_free_gas's_eV": 0.04, "gas's_wavenumbers_per_cm": [60, 130, 150, 180, 190, 620, 630, 1360, 2420], "gas's_bonds_Å": [1.165, 1.17], "nearest_contacts_Å": "C···O 2.66, C···O 2.68, O···O 2.68, O···O 2.79, O···O 2.83, O···O 2.96", "gas's_Bader_charge": -0.03, "from_its_centre_to_the_untouched_film's_nearest_atom_Å": 2.53, "film's_largest_move_Å": "O 0.28", "film's_strain_energy_eV": 0.12, "film's_bonds_changed": "none", "gas's_atoms_from_its_centre_Å": "C 0.00 0.00 0.00; O 0.78 0.58 -0.64; O -0.78 -0.58 0.65", "film's_atoms_within_4_Å_of_that_centre": "O -1.98 0.40 -1.74; O 1.07 1.32 2.07; O 1.64 -2.29 -0.95; O -1.08 2.71 -0.61; Si 1.48 -0.06 2.86; O -1.67 -2.14 -1.76; Si -1.78 2.00 -1.88; O 2.61 -0.71 1.91; O 0.36 -1.17 3.12; O 1.94 -0.33 -2.89; O -0.40 -3.48 0.17; Si -2.75 -0.97 -2.04; O -2.74 1.37 1.82; Si 1.85 -1.91 -2.52; Si 1.16 -3.64 -0.16; O -0.69 2.19 -3.08; Si -1.72 -3.40 -0.73; O 3.79 1.02 0.17; O 0.52 3.71 1.34; Si -0.19 3.98 -0.10; Si 1.54 2.88 2.29"}}}, "run_times": ["r²SCAN+rVV10 relaxation and vibrations of the free gas, in VASP (3 atoms): 608 s on 16 vCPUs (Intel Xeon).", "single points in r²SCAN+rVV10, then rev-vdW-DF2, then r²SCAN, then PBE0-D3(BJ), in VASP, 16 runs (3 to 123 atoms): 222 to 1,918 s each on 16 vCPUs (AMD EPYC, Intel Xeon).", "r²SCAN+rVV10 relaxation of the film alone, in VASP, 11 runs (120 atoms): 204 to 2,722 s each on 16 vCPUs (AMD EPYC, Intel Xeon).", "the search for sites and paths with the learned potential PET-MAD-S 1.6, 5 runs (123 atoms): 3,888 to 10,336 s each on 16 vCPUs (AMD EPYC).", "r²SCAN+rVV10 relaxation of the gas at a site, in VASP, 13 runs (123 atoms): 211 to 545 s each on 16 vCPUs (AMD EPYC, Intel Xeon).", "r²SCAN+rVV10 search for the saddle at a top, in VASP, 20 runs (123 atoms): 439 to 1,446 s each on 16 vCPUs (AMD EPYC, Intel Xeon).", "r²SCAN+rVV10 relaxations from both sides of the highest top, in VASP, 5 runs (123 atoms): 1,112 to 2,773 s each on 16 vCPUs (AMD EPYC, Intel Xeon).", "single points in r²SCAN+rVV10, in VASP, 10 runs (120 atoms): 221 to 482 s each on 16 vCPUs (AMD EPYC, Intel Xeon).", "r²SCAN+rVV10 vibrations of the gas in the held film, in VASP, 10 runs (123 atoms): 1,120 to 1,814 s each on 16 vCPUs (AMD EPYC, Intel Xeon)."]}